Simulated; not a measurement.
{"formula": "YbIr3B2", "space_group": "P6/mmm", "property": "optical response and colour of a metal", "method": {"name": "r²SCAN", "program": "dft", "known_error": "In our tests on 21 metals, its reflectance near 633 nm missed the measured one by 4 percentage points in the median, but by 19 to 28 in copper, TiN and AuAl₂, and in an earlier test by 38 in VN."}, "notes": ["The spectrum is that of independent particles, without local fields or spin–orbit coupling. The free electrons' damping isn't calculated, but taken as 0.1 eV. The transitions between bands are smeared by 0.1 eV, and their lifetimes, which would smooth peaks and dips, are left out.", "A reflectance is a flat surface's at normal incidence, and the colour is that of its mirror reflection in daylight. They and ε are means over polarisations. The film is free-standing and has that mean ε, and the sunlight is AM1.5G. The sphere is far smaller than the wavelength, and a value for a range is a mean over photon energy.", "These are the figures of the magnetic order that is given, and can change much with that order. The plasma energy and colour can be far off if the moments are false. Correlation, which makes the electrons of a narrow f band heavier, is left out, so the real plasma energies are probably lower. r²SCAN misplaces the f levels of Yb, so the transitions from or to them are unreliable.", "The lowest plasmon is taken as the first energy at which ε₁ rises through zero with an ε₂ under 2, or under 5 if that zero is sharp. The strongest peak of energy loss can lie far higher. Over 8 eV ε₁ often grazes zero, so the plasmon can be many eV wide, and another zero could have counted. Its energy hasn't been tested against measurement.", "The remaining notes are on the crystal's structure and ground state.", "r²SCAN binds trivalent Yb too weakly, by about 0.6 eV for each Yb atom beyond its usual error, and divalent YbCl₂ by 0.4, in our tests against measurement. It also puts Yb's filled 4f levels too high, which narrows the gap of a compound of divalent Yb or closes it."], "caution": "The crystal's structure or ground state is in some doubt; see the notes after the results.", "values": {"unscreened_plasma_energy_of_free_electrons_eV": 3.26, "least_unscreened_plasma_energy_over_polarisations_eV": 3.16, "polarisation_of_plasmon_and_onset": "none, as they are those of the mean ε", "lowest_plasmon_eV": 20.16, "interband_onset_eV": null, "reflectance_percent": {"450 nm": 45, "550 nm": 46, "633 nm": 46, "650 nm": 45}, "permittivity_at_633_nm": {"ε1": 11, "ε2": 14}, "interband_ε2": {"0.5 eV": 50, "0.75 eV": 25, "1 eV": 17, "1.25 eV": 18, "1.5 eV": 14, "2 eV": 15, "3 eV": 16, "5 eV": 9.0}, "colour_CIELAB": {"L*": 74, "a*": 0, "b*": 1, "C*": 1}, "sunlight_absorbed_by_an_opaque_piece_percent": 51, "daylight_through_a_10_nm_film_percent": 25, "width_of_hyperbolic_range_eV": 0.0, "absorption_of_a_small_sphere_in_water_um2_per_um3": {"400 to 700 nm": 11, "700 to 1350 nm": 6.5}, "mean_interband_ε2_from_800_to_2500_nm": 22}, "structure": {"cell": {"a": 5.589, "c": 2.934}, "sites": [["Yb", "1a", 0, 0, 0], ["Ir", "3g", 0.5, 0, 0.5], ["B", "2c", "1/3", "2/3", 0]], "relaxed_in": "r²SCAN", "starting_structure": "a calculated one from the Materials Project"}, "ground_state": {"method": "r²SCAN", "program": "dft", "energy_above_hull_meV_per_atom": 0, "magnetic_order": "antiferromagnetic", "kind_of_order_is_decided_in_this_method": false}, "notes_on_the_results": {"notes": ["The free electrons' plasma energy is 3.26 eV (3.3 across c and 3.2 along c). The mean ε₁ first rises through zero at 0.99 eV, but with an ε₂ of 19 that is too damped to count as a plasmon. The lowest zero that is sharp, or has little loss, is the plasmon at 20.16 eV.", "Up to 8 eV, the mean ε₂ of the transitions between bands has local peaks of 18 at 2.4 eV and 9.1 at 7.1 eV. It is already over 1 at 0.3 eV, the lowest energy that is looked at, so no onset is given. A clear window, in which it stays under 1 just above the plasmon, is looked for only where the plasmon lies under 5 eV.", "At 633 nm, depending on the polarisation, it reflects 46% across c and 44% along c, a contrast of 3 points by the unrounded values.", "The absorption of a small sphere of it in water has no strong, clear peak between 0.5 and 5 eV, but rises to 48 μm² per μm³ by 5 eV. The sphere's plasmon needs ε₁ near −3.5 and a small ε₂.", "From 7.12 eV to 7.85 eV, ε₁ is negative for one polarisation and positive for another, and that is the widest of several such stretches. But to count as hyperbolic it has to be larger in size than ε₂ in both, and no such range is 0.05 eV wide. Within that stretch it comes nearest at 7.16 eV, where ε is 0.59 + 8.5i across c and −0.67 + 10i along c.", "The remaining notes are on the crystal's structure and ground state.", "The magnetic order is undecided, since the lowest states are too close to rank with confidence. DFT often gives a metal weak moments that the real one lacks, so this one's may not be real.", "Spin–orbit coupling takes the ground state's density of states at the Fermi level from 0.76 to 1.31 per eV per atom. So large a change may come from a sharp peak, and is then unreliable."]}, "run_times": {"this_property": ["r²SCAN single point with independent-particle optics (12 atoms, 850 k-points, 91 empty bands, spin-polarised): 2.6 h on 16 vCPUs (AMD EPYC)."]}}